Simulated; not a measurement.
{"formula": "Ba4NiSbO8", "space_group": "Cmmm", "property": "lattice thermal conductivity", "of": {"temperature_K": 600}, "method": {"name": "the phonons' Boltzmann equation with three-phonon, four-phonon and isotope scattering but none by spins, and wave-like tunnelling between branches, on forces from r²SCAN+U", "program": "The DFT code, phono3py 4.13 and FourPhonon 1.3, with our own scripts for the force constants", "known_error": "In our test of r²SCAN near 300 K on 7 crystals with such strongly damped phonons, it was typically a factor of 1.4 from the measured value, and mostly too low. None of those was a metal or a magnet, or held hydrogen."}, "notes": ["The crystal is taken as perfectly ordered, and any mixing of its elements on one kind of site, as in a solid solution, would usually lower the conductivity, and greatly if their masses differ widely.", "The conductivity is a mean over directions, for the perfect lattice as it is at 0 K, whether or not that survives to this temperature.", "The force constants were fitted to the forces in 50 randomly displaced supercells, with Born charges found by perturbation theory with PBEsol+U, on the crystal as relaxed in that, with a U of 6.2 eV on Ni.", "The strongest bonds set the cubic forces' share, which says little of a loosely held atom.", "The carriers' medians are weighted by the heat that each mode carries, and that of the free path needn't be the product of the other two. These medians follow whichever modes still carry the heat, so more scattering can raise them.", "Branches are counted from the lowest at each wavevector.", "The phonons' mesh has 486 wavevectors, and a listed mode's share of the heat is that of all its equivalent wavevectors together. The modes nearest Γ also stand for the longer waves that the mesh misses, so their shares, and those of the lowest frequencies, depend on the mesh.", "Tunnelling between branches is in the conductivity, and is left out of the shares of the heat and of the medians.", "An element's sites are numbered in the order in which the structure lists them.", "The heat capacity and the diffusivity too are the vibrations' alone.", "Wavevectors q are in the reciprocal axes of the conventional cell. After ≡ comes the shortest equivalent one.", "The values leave out spin–orbit coupling.", "The remaining notes are on the crystal's structure and ground state.", "In our tests on oxides, the gap in r²SCAN with a U missed measured ones by 0.5 eV on average, and was about as often too wide as too narrow.", "r²SCAN+U can choose the wrong magnetic order, or give one to a crystal that really has none."], "caution": "Some of these results are doubtful; see the notes after them.", "values": {"conductivity_W_per_m_K": 2.4, "conductivity_by_axis_W_per_m_K": {"a": 2.6, "b": 2.0, "c": 2.7}, "isotopically_pure_conductivity_W_per_m_K": 2.4, "conductivity_in_100_nm_grains_W_per_m_K": 2.0, "conductivity_by_axis_within_one_100_nm_grain_W_per_m_K": {"a": 2.2, "b": 1.5, "c": 2.2}, "frequency_below_which_heat_is_carried_in_100_nm_grains_cm-1": {"50%": 58, "90%": 281}, "percent_of_heat_by_the_lowest_three_branches_in_100_nm_grains": 69, "lattice_thermal_diffusivity_mm2_per_s": 0.96, "isochoric_heat_capacity_MJ_per_m3_K": 2.54, "heat_carriers": {"median_free_path_nm": 17, "median_speed_km_per_s": 2.6, "median_lifetime_ps": 6.1, "percent_of_heat_capacity_that_carries_half_the_heat": 0.83}, "frequency_below_which_heat_is_carried_cm-1": {"50%": 52, "90%": 219}, "percent_of_heat_by_frequency_cm-1": {"0 to 50": 46, "50 to 100": 34, "100 to 150": 6, "150 to 200": 3, "200 to 250": 2, "250 to 300": 1, "300 to 350": 1, "350 to 400": 1, "400 to 450": 1, "over 450": 4}, "percent_of_heat_by_branch": {"1": 23, "2": 29, "3": 23, "4": 2, "5": 2, "6": 1, "7 to 42": 20}, "modes_that_carry_the_most_heat": [{"branch": 3, "at": "q = (1/9, 1/3, 1/9)", "equivalent_wavevectors": 8, "frequency_cm-1": 58, "speed_km_per_s": 4.4, "lifetime_ps": 7.2, "percent_of_heat": 3.1}, {"branch": 3, "at": "q = (1/9, 0, 0)", "equivalent_wavevectors": 2, "frequency_cm-1": 35, "speed_km_per_s": 5.2, "lifetime_ps": 17, "percent_of_heat": 2.8}, {"branch": 3, "at": "q = (0, 0, 1/9)", "equivalent_wavevectors": 2, "frequency_cm-1": 35, "speed_km_per_s": 5.3, "lifetime_ps": 16, "percent_of_heat": 2.6}, {"branch": 1, "at": "q = (0, 1/3, 0)", "equivalent_wavevectors": 2, "frequency_cm-1": 20, "speed_km_per_s": 2.3, "lifetime_ps": 52, "percent_of_heat": 2.5}, {"branch": 2, "at": "q = (1/9, 1/3, 1/9)", "equivalent_wavevectors": 8, "frequency_cm-1": 36, "speed_km_per_s": 2.8, "lifetime_ps": 14, "percent_of_heat": 2.4}, {"branch": 2, "at": "q = (0, 1/3, 0)", "equivalent_wavevectors": 2, "frequency_cm-1": 21, "speed_km_per_s": 2.3, "lifetime_ps": 49, "percent_of_heat": 2.3}, {"branch": 3, "at": "q = (0, 1/3, 1/9)", "equivalent_wavevectors": 4, "frequency_cm-1": 52, "speed_km_per_s": 4.5, "lifetime_ps": 8.6, "percent_of_heat": 2.3}, {"branch": 3, "at": "q = (1/9, 1/3, 0)", "equivalent_wavevectors": 4, "frequency_cm-1": 52, "speed_km_per_s": 4.5, "lifetime_ps": 8.1, "percent_of_heat": 2.2}], "heat_capacity_weighted_anharmonic_linewidth_percent_of_frequency": 5.3, "cubic_forces_at_classical_thermal_displacements_percent_of_harmonic": 23, "four_phonon_percent_of_heat_carrying_phonons_scattering": 10, "tunnelling_percent_of_conductivity": 16}, "structure": {"cell": {"a": 5.776, "b": 13.111, "c": 5.766}, "sites": [["Ba", "4i", 0, 0.3547, 0], ["Ba", "4j", 0, 0.1424, 0.5], ["Ni", "2a", 0, 0, 0], ["Sb", "2c", 0.5, 0, 0.5], ["O", "4i", 0, 0.1487, 0], ["O", "4j", 0, 0.3473, 0.5], ["O", "8o", 0.2557, 0, 0.2549]], "relaxed_in": "r²SCAN+U (U = 2.4 eV on Ni)", "starting_structure": "a calculated one, made by putting other elements into a structure from the Materials Project or the Crystallography Open Database and relaxing it with the learned potential PET-OMat"}, "ground_state": {"method": "r²SCAN+U", "program": "dft", "energy_above_hull_meV_per_atom": 0, "magnetic_order": "antiferromagnetic"}, "notes_on_the_results": {"notes": ["The forces are those of the antiferromagnetic state that was calculated, at 0 K. Its spins or orbitals then have less symmetry than the crystal, so the fit averages the force constants over their domains, and misses the harmonic forces by 1.3%. Heat that the spins carry is left out, and so is their scattering of phonons. That scattering would lower the lattice's part, above all where the spins are disordered. In our test at 300 K, MnF₂, MnO and MnTe, and NiO and Fe₂O₃ with a U, came out at 0.7 to 1.4 times their measured conductivities, but Cr₂O₃ at 3.4 times.", "The conductivity would be 10% higher without four-phonon scattering, and 1% lower in the relaxation-time approximation.", "Our own correction for the longest sound waves, which phono3py's mesh samples poorly, gives 12% of the conductivity.", "The grains' walls are taken to scatter every phonon. The conductivity in grains includes 0.39 W/(m K) of tunnelling, which was calculated again with the walls' scattering added to the modes' widths. The values by axis within one grain include tunnelling.", "Tunnelling isn't calculated again for the mean values without four-phonon scattering and with one isotope of each element, but is held at 0.38 W/(m K).", "By the fitted force constants, the lowest optical mode at Γ is 90 cm⁻¹, moving the atoms mostly along c, with 98% of its kinetic energy on Ba (94% on Ba2); and the lowest mode of the waves that double the cell, at the zone-boundary point q = (1, 0, 0) ≡ (0, 1, 0), is 47 cm⁻¹, moving the atoms mostly along a, with 60% of its kinetic energy on Ba (34% on Ba2 and 26% on Ba1), 17% on Sb and 16% on O. A mode can be low because its atoms are heavy, so these shares needn't show which atom is held most loosely.", "At 600 K its phonons are strongly damped. Heat then also shifts their frequencies, which is left out, and can change the value by a third or more.", "A separate calculation of its harmonic spectrum, by frozen waves, found no imaginary mode at its own wavevectors."]}, "run_times": {"this_property": ["Drawing of randomly displaced supercells: 3 s on 4 vCPUs (AMD EPYC).", "r²SCAN+U single point, 54 runs (spin-polarised): from 37 s (84 atoms, 4 k-points) to 4.9 min (140 atoms, 12 k-points) on 16 vCPUs (AMD EPYC), summing to 88 min.", "PBEsol+U single point, 2 runs (28 atoms, 24 k-points, spin-polarised): 14 to 23 s each on 4 vCPUs (AMD EPYC).", "PBEsol+U single point, 2 runs (28 atoms, 96 k-points, spin-polarised): 21 to 23 s each on 16 vCPUs (AMD EPYC).", "PBEsol+U search for the lowest filling of the orbitals (28 atoms, 9 k-points, spin-polarised, light settings): 23 s on 4 vCPUs (AMD EPYC).", "PBEsol+U relaxation (28 atoms, 48 k-points, spin-polarised, 5 steps): 25 s on 16 vCPUs (AMD EPYC).", "PBEsol+U single point with band energies, 2 runs (28 atoms, 96 k-points, spin-polarised): 42 s (bands at 43 k-points) and 48 s (bands at 105 k-points) on 16 vCPUs (AMD EPYC).", "PBEsol+U DFPT permittivity and Born charges with their ground state (28 atoms, 96 k-points, further k-points of its own for the field's response, spin-polarised): 6.2 min on 16 vCPUs (AMD EPYC).", "phono3py and FourPhonon, phonon Boltzmann transport with three-phonon scattering and randomly sampled four-phonon processes, after a fit of force constants to given forces (14 atoms, 486 three-phonon q-points): 3.6 min on 16 vCPUs (AMD EPYC).", "Together these used 27 vCPU-hours."]}}